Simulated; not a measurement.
{"formula": "HfIrPt", "space_group": "Cmcm", "property": "Mössbauer parameters", "of": {"nucleus": "193Ir"}, "method": {"name": "r²SCAN", "program": "dft", "known_error": "These runs use's own PAW data, which differ from the ground state's."}, "notes": ["Spin–orbit coupling is left out, which can move the gradients at and beside Hf, Ir and Pt. In our tests it moved some heavy elements' by next to nothing, and Bi's in Bi₂Se₃ by over half.", "Where the asymmetry is near 1, the signs and Vzz's axis say little."], "structure": {"cell": {"a": 4.387, "b": 8.403, "c": 5.47}, "sites": [["Hf", "4c", 0, 0.3039, 0.25], ["Ir", "4a", 0, 0, 0], ["Pt", "4c", 0, 0.6175, 0.25]], "relaxed_in": "r²SCAN", "starting_structure": "a calculated one from the Alexandria database"}, "values": {"sites": {"Ir": {"isomer_shift_mm_per_s": 0.2, "quadrupole_splitting_mm_per_s": 3.57, "Vzz_1e21_V_per_m2": 20.3, "asymmetry": 0.96, "Vzz_axis": "at 74° to its shortest bond (to Ir)"}}}, "ground_state": {"method": "r²SCAN", "program": "dft", "energy_above_hull_meV_per_atom": 98, "magnetic_order": "none"}, "notes_on_the_results": {"notes": ["The parameters are for atoms at rest. Velocities are for the γ ray of 73 keV. The splitting has the sign of eQVzz, for the ground level's tabulated quadrupole moment Q of +751 mb (Stone, IAEA, INDC(NDS)-0833, 2021).", "By Löwdin's projections in the DFT code, Ir's d orbitals hold 8.03 electrons, and dxy + dx²−y² − (dxz + dyz)/2 − dz² is −0.18, with z along the axis of Vzz. These counts move charge from anions to cations, so they compare only between sites with like neighbours, and to about 0.03 electron. A positive imbalance makes Vzz more positive, but uneven p orbitals, which aren't counted, often outweigh it.", "The isomer shift is against Ir metal, from the density at the nucleus by a straight line that is fitted to the measured shifts of 7 sites. So few sites make the known error itself unsure, and five of them are complex ions, which we calculated in salts of our own choice."]}, "run_times": {"this_property": ["r²SCAN single point with electric field gradients (6 atoms, 4,160 k-points): 3.3 min on 4 vCPUs (Intel Xeon).", "r²SCAN single point with electric field gradients on a coarser k-mesh as a check (6 atoms, 1,944 k-points): 2.0 min on 4 vCPUs (Intel Xeon).", "r²SCAN single point (6 atoms, 1,089 k-points): 49 s on 4 vCPUs (Intel Xeon).", "Together these used 24 vCPU-minutes."]}}